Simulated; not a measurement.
{"formula": "PbF2", "space_group": "Fm-3m", "property": "the optical frequencies, with the atoms that move in each", "method": {"name": "lattice dynamics at Γ, starting from the crystal as relaxed in vdW-DF3-opt2", "program": "VASP 6.6.1", "run_in": "vdW-DF3-opt2", "as_run": ["VASP calculated the vibrations at Γ from displacements in vdW-DF3-opt2, for the relaxed crystal."], "in_general": "The harmonic frequencies at the zone centre of the primitive cell are calculated in the ground state's own method and magnetic order, for a metal or an insulator. They leave out the longitudinal shift, anharmonicity and the rest of the zone, so they can't show that a crystal is stable. Against 15 or more crystals' measurements, r²SCAN's and HSE06's highest frequency was typically 2 or 3% off, more if soft. Our DFT code gives the force constants, or VASP the forces on displaced atoms, from which our own scripts take them. The scripts impose the crystal's symmetry and the acoustic sum rule, and find the modes."}, "notes": ["VASP calculated the vibrations at Γ from displacements in vdW-DF3-opt2, for the relaxed crystal."], "structure": {"cell": {"a": 5.937}, "sites": [["Pb", "4a", 0, 0, 0], ["F", "8c", 0.25, 0.25, 0.25]], "relaxed_in": "vdW-DF3-opt2", "starting_structure": "a measured one from the Crystallography Open Database"}, "values": {"lowest_optical_vibration_at_Γ_in_cm⁻¹": 114, "highest_vibration_at_Γ_without_the_longitudinal_shift_in_cm⁻¹": 248}, "notes_on_the_results": {"notes": ["Optical vibrations at Γ in cm⁻¹, each with the element that has the largest share of its kinetic energy: 114 (×3, 85% F), 248 (×3, 100% F). In a polar crystal these are the transverse frequencies.", "Each element's frequency in cm⁻¹, if one of its atoms moved in every primitive cell, all in step, with the other atoms held, as a root mean square over sites and directions: Pb 45 and F 191. The root mean square of all the frequencies at Γ, with the three acoustic ones as zero, is 158 cm⁻¹."]}, "run_times": {"this_calculation": ["VASP, vdW-DF3-opt2 forces in one displaced cell for Γ phonons, 2 runs (3 atoms, 6×6×6 k-mesh): 28 to 34 s each on 16 vCPUs (AMD EPYC)."]}}